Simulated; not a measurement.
{"formula": "Sr3(BO3)P", "space_group": "P6_3/mmc", "property": "point defect", "of": {"defect": "P vacancy"}, "method": {"name": "r²SCAN supercell at one k-point, searched from several starting structures in PBEsol, corrected for its size, and set against HSE06's band edges", "program": "VASP 6.6.1, with our DFT code for the band edges and the permittivity, and pydefect 0.10.1 for the correction", "known_error": "Seven anion vacancies' levels were 0.6 eV from measured ones on average; formation energies were 0.5 eV off for Schottky and Frenkel pairs, nearly all in halides, and a like calculation of neutral oxygen vacancies was 0.8 eV off."}, "notes": ["Charges from +3 to −1 were calculated, in a supercell of 64 atoms whose images lie 10.5 Å apart. There, at one mean-value k-point, away from Γ, VASP relaxed nine defect structures with PBEsol, and then, with r²SCAN, the best at each charge that the defect held. A relaxation stops, often at its first step in the second functional, once it is predicted to gain under 4 meV more in the first or 8 meV in the second, and that gain is counted. One that runs out of steps may have up to 50 meV left. The size correction (after Kumagai and Oba) uses a static permittivity of 10.5 to 12.6 by axis.", "Aligned by the mean electrostatic potential, HSE06's valence-band top lies 0.37 eV below r²SCAN's, and its conduction-band bottom 0.03 eV below r²SCAN's, whose gap is 2.57 eV with the supercell's settings. Unless it is said below, a deep level stays put while those edges move, so its depth changes by that edge's shift.", "The remaining notes are on the crystal's structure and ground state.", "The gap in r²SCAN is typically 20 to 30% too narrow, by our tests."], "caution": "Some of these results are doubtful; see the notes after them.", "values": {"host_band_gap_eV": 2.91, "stable_charges": [2, 1, 0], "transition_levels": [{"charges": "+2/+1", "above_valence_band_eV": 0.97, "below_conduction_band_eV": 1.94}, {"charges": "+1/0", "above_valence_band_eV": 2.58, "below_conduction_band_eV": 0.33}], "formation_energy_with_fermi_level_at_valence_band_top_eV": {"+2": -1.13, "+1": -0.17, "0": 2.42, "-1": 5.72}, "formation_energy_with_fermi_level_in_mid_gap_eV": 1.29, "growth_for_these_energies": {"favours_the_defect": "most", "chemical_potentials_from_elements_at_0_K_eV": {"P": -2.23}, "in_equilibrium_with": ["solid SrB₆ from the Materials Project", "solid Sr₃(BO₃)₂ from the Materials Project", "solid SrO from the Materials Project"]}, "opposite_growth": {"chemical_potentials_from_elements_at_0_K_eV": {"P": -0.49}, "in_equilibrium_with": ["solid Sr₃(BO₃)₂ from the Materials Project", "solid Sr₃P₄ from the Materials Project"], "adds_to_formation_energy_eV": 1.75}, "unpaired_electrons": {"+2": 1, "+1": 0, "0": 1}, "capture_of_a_carrier": {"charge_before": 2, "captures": "electron", "zero_phonon_line_eV": 1.94, "relaxation_energy_eV": 0.54, "mean_phonon_energy_meV": 43, "huang_rhys_factor": 12.6, "classical_barrier_to_nonradiative_capture_eV": 0.91, "emission_peak_if_radiative_eV": 1.4, "emission_width_at_300_K_eV": 0.43}}, "structure": {"cell": {"a": 5.262, "c": 12.742}, "sites": [["Sr", "2b", 0, 0, 0.25], ["Sr", "4f", "1/3", "2/3", 0.6009], ["B", "2c", "1/3", "2/3", 0.25], ["P", "2a", 0, 0, 0], ["O", "6h", 0.4845, 0.969, 0.25]], "relaxed_in": "r²SCAN", "starting_structure": "a measured one from the Crystallography Open Database"}, "ground_state": {"method": "r²SCAN", "program": "our DFT code", "energy_above_hull_meV_per_atom": 0, "magnetic_order": "none"}, "notes_on_the_results": {"notes": ["No negative state was found to be stable in the gap (though the crossing (0/−1) lies only 0.40 eV inside the conduction band).", "At a charge of +2, with one unpaired electron, its 8 nearest Sr (at first 3.19 to 3.30 Å away) move about 0.15 Å outwards. At a charge of +1, its 8 nearest Sr (at first 3.19 to 3.30 Å away) move about 0.1 Å outwards. At a charge of 0, with one unpaired electron and 58% of the atoms' spin on five Sr, its 8 nearest Sr (at first 3.19 to 3.30 Å away) move about 0.05 Å outwards.", "At a charge of +2 the defect can capture an electron from the conduction-band bottom, which frees 1.94 eV. The atoms then move, by 2.3 amu^½ Å in mass-weighted distance, and give 0.54 eV to phonons, so the emission peaks at 1.40 eV. Of that relaxation, 0.29 eV is the correction for the cell's size, mostly for the ions' polarisation beyond it. The motion and its forces are only those within the cell. By the forces that set off that motion, the phonons' mean energy is 43 meV, and so the Huang–Rhys factor is 13. That makes the band 0.36 eV wide at half its height in the cold, and 0.43 eV at 300 K. The two states' parabolas cross 0.91 eV up, which is the classical barrier to capture without light. Any error in HSE06's gap passes into these energies. Stiff modes rule the phonons' mean energy, so the Huang–Rhys factor is a lower bound. In our tests in GaN, this method's emission peaks were 0.15 to 0.9 eV too low.", "These numbers aren't settled, and are only for information. With the Fermi level at the valence-band top, the formation energy came out at −0.90 eV at a charge of +3.", "O₂ is taken as no richer than at 1000 K and 1 bar, and all else is at 0 K. With the Fermi level less than 0.57 eV above the valence-band top its energy is below zero, so it would form until it had pushed the Fermi level back.", "At a charge of −1, where it isn't stable, the last carriers may be the band's own, which only so small a cell holds near the defect. HSE06 often makes so wide a gap too narrow, by a few tenths of an eV or, in the widest, by over 2 eV, so levels may lie further from one edge or both than is given, and one just inside the true gap may be missed. The edges' error also passes into the formation energies of charged states, and of those with a shallow or localised carrier."]}, "run_times": {"this_property": ["Our DFT code, r²SCAN single point (16 atoms, 50 k-points): 11 s on 4 vCPUs (AMD EPYC).", "Our DFT code, HSE06 single point with band energies (16 atoms, 50 k-points, bands at 2 k-points): 55 s on 16 vCPUs (AMD EPYC).", "Our DFT code, r²SCAN single point with band energies (16 atoms, 108 k-points, bands at 4 k-points): 12 s on 4 vCPUs (AMD EPYC).", "Our DFT code, r²SCAN DFPT Γ-point phonons, permittivity and Born charges with their ground state (16 atoms, 75 k-points, further k-points of its own for the field's response): 39 s on 16 vCPUs (AMD EPYC).", "pydefect, finite-size charge corrections, 15 runs: 2 to 3 s each on 4 vCPUs, summing to 35 s.", "Its runs, timed or not, include those on the perfect crystal, and any on an element, but not those behind its hull of competing phases."]}}